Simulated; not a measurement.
{"property": "core-level binding energies and their shifts (XPS)", "surface": "hydroxylated anatase TiO₂(001), with 4.7 terminal OH per nm²", "species": "MeCHO (acetaldehyde), adsorbed whole. Its O is bonded to 1 Ti of the surface.", "structure_from": "r²SCAN+rVV10 in our DFT code relaxed it, after a search with a learned potential. It's the lowest structure found in which the adsorbate stays whole, but the search also met a lower product of a reaction. In that functional it lies at -0.71 eV from the clean slab and the free adsorbate.", "series": ["Core levels after adsorption of aldehydes and ketones on hydroxylated anatase TiO₂(001), with 4.7 terminal OH per nm², changing the groups on the carbonyl", "Core levels after adsorption of MeCHO on hydroxylated crystalline oxides, changing the oxide"], "slab": "The slab was cut from the bulk crystal, with 4 trilayers, of which the lowest 2 are held. Split water has opened every third row of its Ti–O–Ti bridges, at places that were sought with the learned potential PET-MAD and ranked in r²SCAN+rVV10. Its back has the same ending, which is held too. Here its cell has 16 H, 79 O, 36 Ti and 2 C in all, on 1.28 nm², which makes 0.78 of the added species per nm². The spacing of the opened rows is this cell's, and the slab leaves out the real clean face's reconstruction. One OH in six gives no hydrogen bond.", "definition": "A binding energy is the energy that takes one electron out of that atom's core shell, with the other electrons relaxed and the nuclei held, as in the main line of an X-ray photoelectron spectrum (XPS). It counts from the clean face's vacuum level, with the substrate's own lines held where they are on the clean face, as spectra are aligned in practice. A measured spectrum counts from the sample's Fermi level, and so lies several eV lower, so it's the distances between the lines here, the substrate's included, that compare with one. A shift is this line less the other, so that a positive one is a higher binding energy. Its initial-state part is the change in the depth of the shell's Kohn–Sham level without a hole, and its final-state part is the rest, which is negative where the hole is better screened. Satellites, multiplets and vibrations are left out.", "method": "Plane-wave PAW DFT in VASP 6.6.1, in r²SCAN, HSE06 and PBEsol, all on that one structure, with a cutoff of 450 eV, real-space projectors, Gaussian smearing of 0.05 eV, a shifted 2×2 mesh, and the Coulomb kernel cut off across the vacuum. The PAW files are H, O, Ti_sv and C. Each energy is the difference of two self-consistent total energies, with and without the hole (ΔSCF). The hole is spherical and has no spin, and the rest of the core is frozen. The runs have no spin. The electron leaves the slab. Our own classical correction turns the thin slab, with a hole in every cell, into a thick solid with one hole. It treats the hole as a charge in a layered dielectric (after Komsa and Pasquarello, Phys. Rev. Lett. 110, 095505, 2013), whose permittivity is the slab's own answer to a field in r²SCAN. With a hole the bands' fillings are held, with few or no empty bands, so VASP's warnings of too few bands and of their order are expected. The energy is minimised until a step gains under 3 meV, or for at most 16 steps (twice, if those still gain over 30), in PBEsol from the ground state's orbitals, and then in each other functional from the last one's. That aims at the state which grows out of the ground state, though where the hole pulls an empty level down, electrons can drift into it. HSE06 took one point of that mesh, plus r²SCAN's change from there to the whole mesh. Charges are Bader's, from critic2, and count the hole's own. They're only a rough guide to a shift, since a hole makes its atom's basin swell, and the border between two atoms of one element moves easily. So a species' gain of Bader electrons overstates what the hole draws from the slab, most of all where its atom is bonded to the surface. A bond here is a distance within about 0.4 Å of the sum of two covalent radii.", "scale": "The calculation gives only differences, so each functional is made to match one measured line of each element, which no shift depends on: O 1s at 539.9 eV in H2O gas (as given by Ozaki et al., 2016); C 1s at 290.84 eV in CH4 gas (as given by Wang and Chong, 2025); Ti 2p3/2 at 453.8 eV from the Fermi level in titanium (as given by the X-Ray Data Booklet), with HSE06 made to match r²SCAN on TiCl4 gas instead. ", "known_errors": "Our lab check was on OH, water and small molecules on oxides, half of them on TiO₂. r²SCAN missed 14 measured shifts between two lines of one element in one sample by 0.30 eV on average, or 11% of their mean size (HSE06 by 0.31 eV and PBEsol by 0.29 eV), and by 1.1 at most, and had the right sign in 14 of the 14 of 0.2 eV or more. It missed 4 distances between lines of unlike elements by 0.34 eV on average, or 0.16% (HSE06 by 0.26 eV and PBEsol by 0.53 eV), and by 0.5 at most. That met our own marks. A transition metal's own line in a compound is less sure: r²SCAN missed 6 measured shifts of Ti, Cr, Fe and Co between gases by 0.45 eV on average, or 18% (HSE06 by 0.30 eV). The scale of Ti is set in a metallic crystal, and carries over to other materials less well. On such scales r²SCAN's binding energies of gases were off from measurements by -0.1 to +0.1 eV for Sn, -1.2 to -0.3 eV for Ti, -1.1 to -0.3 eV for Cr, +0.3 to +0.4 eV for Fe and +0.2 to +0.9 eV for Co (at most 0.3%), and no other element was tested. A distance between such a line and another element's has that error too, and shifts between like compounds should be surer. On the molecules by which we chose the PAW files, r²SCAN's shifts differed on average from those of all-electron PySCF, whose whole core relaxes, by 0.03 eV for O (2%; 8 molecules; 0.05 eV in the final-state part alone), 0.05 eV for C (1%; 10 molecules; 0.03 eV in the final-state part alone) and 0.09 eV for Ti (3%; 3 molecules; 0.10 eV in the final-state part alone). In tests on a few insulators and semiconductors, a line moved by 0.03 eV on average and 0.16 at most with the holes twice as far apart, at the same coverage (21 holes, in PBEsol); by 0.03 eV on average and 0.10 at most with a thicker slab (9 holes, in PBEsol); by 0.01 eV on average and 0.08 at most with a finer k-mesh (15 holes, in PBEsol); by 0.03 eV on average and 0.13 at most with a cutoff of 600 eV and exact projectors (9 holes, in r²SCAN). Between our thin slabs of one compound, the distance of the substrate's own lines from each other varies by up to about 0.4 eV (0.7 in SrTiO₃). No shift of a surface species from a free molecule was checked against measurements, and such a one also has the error of the face's vacuum level. The lines are for this coverage, and include the field of the species in the other cells. In three PBEsol tests outside metals, a quarter of the coverage moved a line by 0.14 to 0.37 eV, or 14 to 27% of the species' change to the vacuum level. A line also depends on its structure: bonds 0.02 Å shorter moved one molecule's Hf 4f by 0.22 eV.", "substrate": {"about": "Its own lines are of a hole on one atom near the clean slab's middle, which is only 5 Å under its outermost atoms, moved by their initial-state shifts to the mean of that element's atoms there.", "binding_energy_eV": {"Ti 2p3/2": {"r²SCAN": 463.5, "HSE06": 463.84, "PBEsol": 463.03}, "O 1s": {"r²SCAN": 535.65, "HSE06": 535.76, "PBEsol": 535.69}}, "standard_deviation_of_those_atoms'_levels_in_r²SCAN_eV": {"Ti": 0.06, "O": 0.12}, "electronic_permittivity_in_the_slab's_middle_in_r²SCAN": 5.7, "change_of_the_vacuum_level_from_the_clean_face's_in_r²SCAN_eV": -0.75}, "lines": [{"line": "O 1s", "atom": "O1", "which_is": "O in MeCHO, bonded to C, and to Ti of the surface", "atoms_like_it_with_itself": 1, "bond_lengths_ang": {"C": [1.22], "surface Ti": [2.3]}, "height_over_the_clean_face's_outermost_heavy_atom_ang": 0.5, "doubt": "Its energy was slow to settle, probably as electrons drifted into a level that the hole pulls down. So every functional's value may include some or all of that transfer, and a measured line may be split, or lie higher. ", "binding_energy_eV": {"r²SCAN": 538.35, "HSE06": 538.43, "PBEsol": 538.34}, "shifts": [{"from": "the substrate's own line", "eV": {"r²SCAN": 2.7, "HSE06": 2.67, "PBEsol": 2.65}, "initial-state_part_in_r²SCAN_eV": 1.04, "final-state_part_in_r²SCAN_eV": 1.66}, {"from": "free MeCHO's O bonded to C", "eV": {"r²SCAN": -0.1, "HSE06": -0.03, "PBEsol": -0.22}, "initial-state_part_in_r²SCAN_eV": 1.79, "final-state_part_in_r²SCAN_eV": -1.89}], "in_r²SCAN": {"bader_charge_without_and_with_the_hole_e": [-1.18, -0.7], "species'_gain_of_bader_electrons_with_the_hole": 0.2, "correction_for_the_hole's_images_already_included_eV": 2.69}}, {"line": "C 1s", "atom": "C2", "which_is": "C in MeCHO, bonded to H, O and C", "atoms_like_it_with_itself": 1, "bond_lengths_ang": {"H": [1.1], "O": [1.22], "C": [1.48]}, "height_over_the_clean_face's_outermost_heavy_atom_ang": 1.1, "doubt": "Its energy was slow to settle, probably as electrons drifted into a level that the hole pulls down. So every functional's value may include some or all of that transfer, and a measured line may be split, or lie higher. ", "binding_energy_eV": {"r²SCAN": 293.38, "HSE06": 293.74, "PBEsol": 293.21}, "shifts": [{"from": "free MeCHO's C bonded to H, O and C", "eV": {"r²SCAN": -0.69, "HSE06": -0.43, "PBEsol": -0.81}, "initial-state_part_in_r²SCAN_eV": 1.39, "final-state_part_in_r²SCAN_eV": -2.08}], "in_r²SCAN": {"bader_charge_without_and_with_the_hole_e": [0.94, -0.09], "species'_gain_of_bader_electrons_with_the_hole": 0.33, "correction_for_the_hole's_images_already_included_eV": 2.61}}, {"line": "C 1s", "atom": "C3", "which_is": "C in MeCHO, bonded to 3 H and C", "atoms_like_it_with_itself": 1, "bond_lengths_ang": {"H": [1.09, 1.09, 1.09], "C": [1.48]}, "height_over_the_clean_face's_outermost_heavy_atom_ang": 2.2, "binding_energy_eV": {"r²SCAN": 291.24, "HSE06": 291.3, "PBEsol": 291.16}, "shifts": [{"from": "free MeCHO's C bonded to 3 H and C", "eV": {"r²SCAN": -0.23, "HSE06": -0.2, "PBEsol": -0.32}, "initial-state_part_in_r²SCAN_eV": 0.96, "final-state_part_in_r²SCAN_eV": -1.19}], "in_r²SCAN": {"bader_charge_without_and_with_the_hole_e": [0.04, -1.17], "species'_gain_of_bader_electrons_with_the_hole": 0.12, "correction_for_the_hole's_images_already_included_eV": 2.95}}, {"line": "Ti 2p3/2", "atom": "Ti4", "which_is": "surface Ti bonded to 5 O, and to O of the species", "atoms_like_it_with_itself": 1, "bond_lengths_ang": {"O": [1.82, 1.86, 1.9, 1.98, 1.98], "species O": [2.3]}, "height_over_the_clean_face's_outermost_heavy_atom_ang": -1.6, "binding_energy_eV": {"r²SCAN": 463.45, "HSE06": 463.74, "PBEsol": 463.01}, "shifts": [{"from": "the substrate's own line", "eV": {"r²SCAN": -0.05, "HSE06": -0.1, "PBEsol": -0.03}, "initial-state_part_in_r²SCAN_eV": -0.2, "final-state_part_in_r²SCAN_eV": 0.15}], "in_r²SCAN": {"bader_charge_without_and_with_the_hole_e": [2.32, 2.12], "correction_for_the_hole's_images_already_included_eV": 2.32}}], "agreement_of_the_functionals": {"shifts_whose_sign_they_agree_on": 3, "shifts_whose_sign_they_disagree_on": 0, "other_shifts_within_0.1_eV_of_zero_in_one_or_more": 2, "their_mean_span": "0.16 eV, or 22% of the shifts' mean size"}, "clean_face's_top_atoms'_binding_energies_in_r²SCAN_eV": ["O bonded to H and Ti, 0.1 Å deep: 536.17", "O bonded to H and Ti, 0.1 Å deep: 536.97", "Ti bonded to 5 O, 1.7 Å deep: 463.21", "O bonded to 2 Ti, 0.9 Å deep: 535.73", "O bonded to 3 Ti, 1.9 Å deep: 535.79", "O bonded to 3 Ti, 3.5 Å deep: 535.63"], "structure": {"about": "In Å, with z along the outward normal. The atoms with lines are numbered, and the rest of the species and the slab's nearest atoms follow.", "cell_ang": [[11.325, 0.0, 0.0], [0.0, 11.325, 0.0], [0.0, 0.0, 25.0]], "atoms": ["O1 0.00 0.00 0.00", "C2 0.42 -0.98 0.60", "C3 1.36 -0.88 1.74", "Ti4 -1.05 0.00 -2.04", "H 2.25 -1.47 1.49", "H 0.92 -1.36 2.61", "H 1.63 0.15 1.95", "H 0.10 -1.99 0.30", "O -1.26 -1.73 -1.52", "O -1.24 1.75 -1.47", "O 0.78 0.06 -2.52", "O -1.09 0.01 -4.02", "O -2.97 0.06 -2.50", "O -1.06 -4.36 -0.48", "O 2.60 -1.59 -1.34", "Ti -1.15 -3.44 -1.99", "Ti 0.76 0.01 -4.47", "Ti -2.95 0.02 -4.44", "O 0.78 -3.57 -2.43", "Ti -1.13 3.39 -2.04", "Ti 2.69 0.03 -2.17", "O 2.67 1.70 -1.41", "O 2.90 -4.32 -0.56"]}, "run_times": ["the ground state of a slab in VASP, in PBEsol and then r²SCAN, with its answer to a field (133 atoms): 2,217 s on 16 vCPUs (AMD EPYC).", "the ground state of a slab in VASP, in PBEsol and then r²SCAN and then HSE06 (133 atoms): 4,566 s on 16 vCPUs (AMD EPYC).", "a core hole of a slab in VASP, in PBEsol and then r²SCAN, 4 runs (133 atoms): 658 to 1,551 s each on 16 vCPUs (AMD EPYC, Intel Xeon).", "a core hole of a slab in VASP, in PBEsol and then r²SCAN and then HSE06, 4 runs (133 atoms): 1,977 to 2,605 s each on 16 vCPUs (AMD EPYC, Intel Xeon)."]}